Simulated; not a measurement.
{"film": "amorphous InGaZnO₄ of low density (5.24 g/cm³)", "defect": "one H in an oxygen vacancy", "series": "Single H atoms in oxygen vacancies in amorphous InGaZnO₄ of low density (5.24 g/cm³), from site to site", "method": "Plane-wave PAW DFT in our DFT code, at the one k-point (¼, ¼, ¼) and at the film's own fixed lattice. r²SCAN found the structures, with the middle of a smooth cutoff at 330 eV in the searches and then at 540 eV. HSE06, DD-PBE0 and HISS are single points at those structures, at 510 eV. DD-PBE0 has 1/ε∞ = 0.307 of exact exchange, by the film's calculated ε∞, and HISS is a double range-separated hybrid. An even number of electrons was relaxed without spin, and then tested for a lower magnetic state in r²SCAN, but in the hybrids only at saddles with a narrow gap. \"HSE06, relaxed\" is no single point, but has each structure converged again in HSE06. At each charge DFT relaxed starting structures about the site, and for a full shell that stayed there a learned potential proposed more. The lowest form at the site was taken, which needn't be the lowest in the cell. Where hops were searched, it then settled, step by step, into any lower minimum that it reaches with its electrons kept, either over less than 0.2 eV or, if that minimum is no hop away, by a way no higher than its lowest hop. Values are for the settled form unless they say otherwise. Only forms with the H on metal were searched, and a hydroxyl beside trapped electrons may lie lower. Further electrons count as the defect's if a metal within 4.2 Å of the H has a good share of them, so their trap may be a new bond beside it. Some starts at −1 moved metals or an O by 1 to 3 Å to make room for one, and how fast such a form arises is unknown. The learned potential followed up only the first round of those starts, and only where that gave a new or lower form. A formation energy has the Fermi level at the conduction edge, counts O from ½O₂ and H from ½H₂ at rest, and has Kumagai and Oba's correction for a charge's images. A level (q/q′) is the Fermi level at which those charges tie. Levels are counted from the same method's conduction edge in the perfect cell, with its atoms at rest, so a negative one is in the gap and a positive one in the band. That edge is at Γ, from a 2×2×2 mesh. Electrons that spread over more than a quarter of the atoms are the band's, and give no value. Atoms' shares and charges, lengths and harmonic wavenumbers are r²SCAN's. A free energy adds the ideal gas and three modes for each atom that comes or goes, and no other change in the film's vibrations or edges. To see whether the glass itself had relaxed, each full shell's form was undone, with any missing O put back in the best of up to 25 holes. A form one hop away wasn't, and may include such a gain. It's the end of one of the lowest few hops, and others may end lower. In, Ga and Zn count as bonded to O within 2.65, 2.35 and 2.5 Å, and to H within 2.45, 2.2 and 2.25. A bond to O is broken or made if it passes that by 0.15 Å on both sides. Coordinates are in Å from the O, the vacant site, the H or the middle of two H.", "film's_making": "The film is modelled by 8 cubic, periodic and stoichiometric cells of 168 atoms, with no surface and no hydrogen of their own. A learned potential cooled each from a melt, at 10 K/ps from 1,900 to 700 K, in a swollen box that it then released, which left it less dense, with wider voids. r²SCAN relaxed the cells to zero pressure, though a cube keeps a shear stress of about 1 GPa, and aged them: it put a vacancy (neutral, and +2) or a proton at each O, or a hydride beside each metal atom, relaxed, undid that and relaxed again, and kept any form that was over 0.04 eV lower with no O–O or metal–metal bond. A wider search can still find lower ones. A sputtered or ALD film isn't made so, and its structure may differ.", "known_errors": "At 34 sites r²SCAN's search was repeated with twice the effort and another seed. Of their 60 forms, 49 kept their energy within 0.05 eV. Seven came out lower, by up to 0.4 eV (about 30% of r²SCAN's gap), and four higher, by up to 0.75. Forms in five compositions were relaxed again in cells eight times as large, in r²SCAN at the lower cutoff and with no new search. Some bare vacancies then gave their electrons to the band, and fell by 0.4 to 1.5 eV (30% of r²SCAN's gap or more), so the small cell can hold forms that a film wouldn't. They were all three neutral ones whose filled level lay within 0.3 eV of the conduction edge, three of 13 from there to 0.7, and seven of nine at +1 within 0.6, but none of 13 deeper forms. With electrons kept at the defect, 39 levels moved by 0.05 eV (root mean square; 4% of that gap), and 81 formation energies by 0.06, but 20 others, in which more than five atoms move over 0.5 Å, by 0.18 (15%). At the same structures, 16 r²SCAN levels differed in VASP by 0.04 eV, and 40 formation energies by 0.07 (root mean squares; 3 and 5% of the gap). From each method's conduction edge, 29 levels lay on average 0.57 eV higher in r²SCAN than in the RPA with G₀W₀'s edge, and 0.40 higher in HSE06 (19 and 14% of G₀W₀'s gap). DD-PBE0's and HISS's differed from the RPA's by 2 and 5% of it (root mean squares), though their gaps are 17% wider. Those tests were made before starts that rearrange the film were added at −1. With about twice the starts, that form's energy then stayed within 0.05 eV at 11 of 16 sites, fell at two, by up to 0.7 eV (about half of r²SCAN's gap), and rose at three, by up to 0.5. In cells eight times as large, 20 forms with two electrons trapped beside one H were relaxed again too. Five of the nine whose filled level lay over r²SCAN's conduction edge or within 0.3 eV of it gave them to the band, but none of 11 deeper ones. With their electrons kept, their levels moved by 0.05 eV (root mean square; 3% of r²SCAN's gap). ", "lab_check": "We found no measured thermodynamic level or formation energy of this defect in an amorphous film, so those and their trends with composition are unchecked. In crystalline ZnO, r²SCAN makes H on an O site a shallow donor, as is observed. Five of hydrogen's harmonic wavenumbers in crystalline ZnO and In₂O₃ were 5.3% from measured ones in r²SCAN (root mean square, with the stretches' anharmonicity taken out), which just misses our bar of 5%. This defect's two were 8% low and 5% high. HSE06's gap of amorphous InGaZnO₄ is 21% under measured ones, and DD-PBE0's and HISS's are 8 to 9% over.", "cell": {"atoms": "In24 Ga24 Zn24 O96", "side_Å": 13.43, "film's_density_g/cm³": 5.24}, "site": "cell 1, site 128 (GaZn2), an O that was chosen at random, apart from its cell's others", "that_O_in_the_perfect_film": {"its_metals_(and_how_many_O_each_has)": "Ga at 1.82 Å (4 O), Zn at 1.87 Å (4 O), Zn at 1.88 Å (4 O)", "Bader_charge_e": -1.3, "electron's_potential_energy_over_the_mean_at_O_eV": 0.37, "atoms_within_3.5_Å_xyz": "O 0.00 0.00 0.00; Ga -0.47 1.56 0.81; Zn -0.22 0.03 -1.86; Zn 0.55 -1.43 1.08; O -1.39 2.37 -0.57; O 0.01 -1.89 -2.22; O 1.10 2.39 1.29; O -0.03 -0.97 2.96; O -1.57 1.55 2.27; O -0.17 -3.23 0.69; O 2.39 -2.10 1.23; O 1.97 0.25 -2.80; Zn -1.02 -3.09 -1.16"}, "cell's_gap_eV": {"r²SCAN": 1.5, "HSE06": 2.66, "DD-PBE0": 3.92, "HISS": 3.55, "HSE06, relaxed": 2.73}, "calculated_static_permittivity_in_the_correction": 10.0, "charges": [{"charge": "+1", "starting_structures": "26", "hydrogen_is": "H on metal", "hydrogen": [{"nearest_O_Å": 2.49, "its_metals": "Zn at 1.62 Å (3 O), Ga at 1.67 Å (3 O)", "Bader_charge_e": -0.46}], "from_the_chosen_site_Å": 0.45, "film's_change": {"furthest_move": "O by 1.00 Å", "move_over_0.5_Å": "1 O", "bonds_broken": "1 Ga–O and 1 Zn–O", "bonds_made": "1 Zn–O"}, "atoms_within_3.5_Å_xyz": "H 0.00 0.00 0.00; Zn 0.48 -1.29 0.84; Ga -0.56 1.52 0.38; O -1.11 1.77 -1.35; Zn -0.30 0.44 -2.49; O -0.02 -1.46 -2.32; O 0.92 2.48 0.85; O -0.09 -0.75 2.68; O -1.75 1.68 1.74; O -0.25 -3.04 0.35; O 2.32 -1.88 0.85; Zn -1.13 -2.82 -1.51; O 3.39 0.80 0.25", "H's_wavenumbers_cm⁻¹": [1901, 970, 418], "formation_energy_eV": {"r²SCAN": 3.03, "HSE06": 3.11, "DD-PBE0": 3.69, "HISS": 3.69, "HSE06, relaxed": 3.14}, "of_which_the_images'_correction_in_r²SCAN_eV": 0.13, "to_add_for_a_free_energy_eV": {"for its O, against 0.2 bar of O₂": {"100 °C": -0.39}, "for its H, against 0.05 bar of H₂": {"100 °C": 0.32}, "note": "Those two gases can't be in equilibrium together. In H₂, water sets a far lower potential for O, which wasn't calculated."}}, {"charge": "0", "starting_structures": "7, of which 3 gave electrons to the conduction band", "hydrogen_is": "H on metal", "hydrogen": [{"nearest_O_Å": 2.505, "its_metals": "Zn at 1.56 Å (2 O), Zn at 1.99 Å (4 O)", "Bader_charge_e": -0.37}], "trapped_electrons": {"of_the_highest_filled_level": "Zn with 3 O has 22% (and gains 0.28 e), Ga with 3 O has 21% (and gains 0.44 e)", "closest_of_those_metals": "Zn–Ga at 2.89 Å, against 3.17 in the perfect film"}, "from_the_chosen_site_Å": 2.48, "film's_change": {"furthest_move": "Zn by 1.00 Å", "move_over_0.5_Å": "1 Zn"}, "trapped_electrons'_Kohn–Sham_level_eV": {"r²SCAN": -0.53, "HSE06": -1.18, "DD-PBE0": -2.3, "HISS": -1.79, "HSE06, relaxed": -1.11}, "formation_energy_eV": {"r²SCAN": 4.98, "HSE06": 4.99, "DD-PBE0": 5.11, "HISS": 5.43, "HSE06, relaxed": 4.99}}, {"charge": "−1", "starting_structures": "58, of which 31 gave electrons to the conduction band, 3 trapped their charge elsewhere in the film and 5 went to another place or bonding", "hydrogen_is": "H on metal", "hydrogen": [{"nearest_O_Å": 2.601, "its_metals": "Zn at 1.62 Å (2 O), Zn at 1.69 Å (3 O)", "Bader_charge_e": -0.44}], "trapped_electrons": {"of_the_highest_filled_level": "Zn with 3 O has 15% (and gains 0.43 e), Ga with 3 O has 15% (and gains 0.63 e), Zn with 2 O has 10% (and gains 0.34 e)", "closest_of_those_metals": "Zn–Ga at 2.59 Å, against 3.17 in the perfect film"}, "from_the_chosen_site_Å": 2.4, "film's_change": {"furthest_move": "Zn by 0.69 Å", "move_over_0.5_Å": "1 Zn", "bonds_broken": "1 Zn–O"}, "atoms_within_3.5_Å_xyz": "H 0.00 0.00 0.00; Zn 1.51 0.14 -0.57; Zn -1.47 -0.57 -0.61; O -2.39 0.37 0.96; O -0.86 -2.48 -0.59; O 1.19 1.21 -2.18; O -1.85 0.92 -1.84; O 0.90 2.66 0.33; In -0.32 2.46 -1.52; Ga 1.84 1.63 1.60; O 2.28 -1.52 -1.19; Zn 1.18 -2.84 -0.32; O -0.63 -2.02 2.28; Zn 2.65 -0.83 1.76", "H's_wavenumbers_cm⁻¹": [1810, 895, 526], "trapped_electrons'_Kohn–Sham_level_eV": {"r²SCAN": -0.31, "HSE06": -1.0, "DD-PBE0": -2.1, "HISS": -1.56, "HSE06, relaxed": -0.98}, "formation_energy_eV": {"r²SCAN": 4.96, "HSE06": 4.74, "DD-PBE0": 4.37, "HISS": 4.91, "HSE06, relaxed": 4.7}, "of_which_the_images'_correction_in_r²SCAN_eV": 0.12, "to_add_for_a_free_energy_eV": {"for its O, against 0.2 bar of O₂": {"100 °C": -0.39}, "for its H, against 0.05 bar of H₂": {"100 °C": 0.31}, "note": "Those two gases can't be in equilibrium together. In H₂, water sets a far lower potential for O, which wasn't calculated."}}], "level_(+1/−1)_from_the_conduction_edge_eV": {"r²SCAN": 0.97, "HSE06": 0.82, "DD-PBE0": 0.34, "HISS": 0.61, "HSE06, relaxed": 0.78}, "stable_charge_at_the_conduction_edge,_before_any_hop": {"r²SCAN": "+1", "HSE06": "+1", "DD-PBE0": "+1", "HISS": "+1", "HSE06, relaxed": "+1"}, "those_methods_agree_on_it": true, "formation_energy_of_this_site's_vacancy_with_no_H,_before_any_settling_elsewhere,_by_charge_eV": {"+2": {"r²SCAN": 3.53, "HSE06": 3.79, "DD-PBE0": 4.93, "HISS": 4.84, "HSE06, relaxed": 3.86}, "0": {"r²SCAN": 3.76, "HSE06": 3.67, "DD-PBE0": 3.8, "HISS": 4.13, "HSE06, relaxed": 3.66}}, "energy_of_filling_it_from_H₂,_for_each_H,_with_electrons_at_the_conduction_edge_eV": {"from charge 0 to +1": {"r²SCAN": -0.73, "HSE06": -0.56, "DD-PBE0": -0.11, "HISS": -0.44, "HSE06, relaxed": -0.53}, "from charge +2 to +1": {"r²SCAN": -0.51, "HSE06": -0.68, "DD-PBE0": -1.24, "HISS": -1.15, "HSE06, relaxed": -0.72}}, "repeats": [{"method": "Exact exchange with RPA correlation in our DFT code, on r²SCAN's orbitals, with a screening cutoff of 200 eV and at the same k-point and structures. The program warns of so coarse a mesh, but in one InGaZnO₄ cell a 2×2×2 one moved a level and two barriers by under 0.01 eV (about 1% of a barrier). The gap and the edge are G₀W₀'s, on r²SCAN, with a 2×2×2 mesh and a screening cutoff of 100 eV, and the images' correction is r²SCAN's.", "cell's_gap_eV": 3.25, "level_(+1/−1)_from_the_conduction_edge_eV": 0.44}], "notes": ["At charge 0, in r²SCAN, the highest filled level lies over the conduction edge or within 0.6 eV of it, so in a larger cell the band may take its electrons.", "At charge −1, a start in which the vacancy or its H went to another place or bonding lay 0.3 eV lower in the search."], "note_on_the_runs": "A run of rough relaxations has up to four, with the time of all and the steps of the longest.", "run_times": ["rough r²SCAN relaxations of a search, in our DFT code, 13 runs (168 atoms): 51 to 461 s each on 8 vCPUs (AMD EPYC, Intel Xeon).", "relaxations with a learned potential, and not DFT, 2 runs (168 atoms): 6 s each on one shared H100.", "rough r²SCAN relaxations of a search, in our DFT code, 28 runs (168 atoms): 127 to 2,948 s each on 4 vCPUs (AMD EPYC, Intel Xeon).", "r²SCAN relaxation and single point, in our DFT code, 3 runs (168 atoms): 397 to 1,703 s each on 8 vCPUs (Intel Xeon).", "single points in HSE06, DD-PBE0, HISS, with the search for lower states, in our DFT code, 3 runs (168 atoms): 43 to 157 s each on one H100.", "HSE06 relaxation and single point, in our DFT code (168 atoms): 36 s on one H200.", "r²SCAN force constants by finite differences, in our DFT code, 3 runs (168 atoms): 276 to 412 s each on 8 vCPUs (AMD EPYC).", "HSE06 relaxation and single point, in our DFT code, 3 runs (168 atoms): 22 to 73 s each on one H100.", "the molecule O₂ in each method, in our DFT code (2 atoms): 46 s on one H200.", "the molecule H₂ in each method, in our DFT code (2 atoms): 47 s on one H200.", "single point with r²SCAN, then GW, in our DFT code (168 atoms): 46 s on one H100.", "single point with r²SCAN, then the RPA, in our DFT code (168 atoms): 109 s on one H200.", "single point with r²SCAN, then the RPA, in our DFT code (168 atoms): 346 s on one H100.", "r²SCAN relaxation and single point, in our DFT code (168 atoms): 16 s on one H200.", "single points in HSE06, DD-PBE0, HISS, with the search for lower states, in our DFT code (168 atoms): 54 s on one H200.", "single points in r²SCAN, HSE06, DD-PBE0, HISS, with the search for lower states, in our DFT code (168 atoms): 133 s on one H200.", "single points in HSE06, with the search for lower states, in our DFT code (168 atoms): 43 s on one H200."]}